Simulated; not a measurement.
{"formula": "Cu2ZnF6", "space_group": "Pnnm", "property": "effective masses", "method": {"name": "r²SCAN without spin–orbit coupling or phonons, as the bare bands' conductivity masses, averaged over each edge's carriers at 300 K", "program": "The DFT code and BoltzTraP2 26.3.1", "known_error": "We have no test on magnets or on bands as narrow as its electrons' and holes', whose masses depend strongly on the functional, and whose real carriers often hop as small polarons."}, "notes": ["A carrier's mass is the harmonic mean over directions.", "The distance to the next band is the least at one k-point, among the states within 0.1 eV of the edge.", "The moments are held in their order, which a real crystal may have lost at 300 K. Another order, even of nearly the same energy, can halve or double a heavy mass.", "Values are capped at 50 mₑ. A heavier mass is only rough, and the interpolation's noise can make it far too light.", "Coordinates of k are in the reciprocal axes of the conventional cell.", "The remaining notes are on the crystal's structure and ground state.", "r²SCAN can choose the wrong magnetic order, or give one to a crystal that really has none."], "caution": "Some of these results are doubtful; see the notes after them.", "structure": {"cell": {"a": 4.548, "b": 5.641, "c": 8.4}, "sites": [["Cu", "4e", 0, 0, 0.1796], ["Zn", "2c", 0, 0.5, 0], ["F", "4g", 0.1918, 0.1602, 0], ["F", "8h", 0.246, 0.1443, 0.332]], "relaxed_in": "r²SCAN", "starting_structure": "a calculated one from the Alexandria database"}, "values": {"electron_mass_mₑ": 33, "electron_masses_by_direction_mₑ": {"along c": 24, "along a": 30, "along b": "over 50"}, "electron_density_of_states_mass_mₑ": 29, "effective_density_of_conduction_states_at_300_K_per_cm3": 4e+21, "conduction_bottom_at": "zone-boundary point k = (0.5, 0.5, 0.5)", "distance_to_the_next_conduction_band_of_its_spin_eV": 0.0, "hole_mass_mₑ": 11, "hole_masses_by_direction_mₑ": {"along b": 5.7, "along a": 11, "along c": "over 50"}, "hole_density_of_states_mass_mₑ": 11, "effective_density_of_valence_states_at_300_K_per_cm3": 9.7e+20, "valence_top_at": "Γ", "distance_to_the_next_valence_band_of_its_spin_eV": 0.17}, "ground_state": {"method": "r²SCAN", "program": "dft", "energy_above_hull_meV_per_atom": 44, "magnetic_order": "antiferromagnetic"}, "notes_on_the_results": {"notes": ["Electrons, whose edge lies at the zone-boundary point k = (0.5, 0.5, 0.5): 23.6 mₑ along c, 30.4 along a and 64 along b, with a harmonic mean of 33.0. Their density-of-states mass, with all bands and valleys, is 29.3 mₑ. Two bands of one spin meet at the edge.", "Holes, whose edge lies at Γ: 5.70 mₑ along b, 10.7 along a and 4100 along c, with a harmonic mean of 11.2. Their density-of-states mass, with all bands and valleys, is 11.4 mₑ. At the edge's own wavevector, the next band of its spin lies 0.45 eV lower. Among the states within 0.1 eV of the edge, that vertical distance falls to about 0.17 eV.", "HSE06 puts the conduction bottom at zone-boundary point k = (0.5, 0, 0.5), so the electrons' masses may differ from these.", "The gap of these bands, 1.42 eV, is well under HSE06's, 4.81, but HSE06 can overstate the gaps of such compounds, so either may be the nearer.", "The remaining notes are on the crystal's structure and ground state.", "Without a U, the gap in r²SCAN of a compound with moments on an open d shell can be several times too narrow."]}, "run_times": {"this_property": ["r²SCAN single point with band energies, 5 runs (18 atoms, 180 k-points, spin-polarised): from 28 s (bands at 54 k-points) to 79 s (bands at 320 k-points) on 16 vCPUs (AMD EPYC), summing to 4.4 min.", "BoltzTraP2, band interpolation and Boltzmann transport (18 atoms, 8 bands, 292 irreducible k-points): 6 s on 4 vCPUs (Intel Xeon).", "Together these used 71 vCPU-minutes."]}}